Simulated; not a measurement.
{"formula": "RbAu2PS4", "space_group": "I222", "property": "orbital make-up of the electronic states", "method": {"name": "r²SCAN+rVV10, with Löwdin's projections of the states", "program": "our DFT code", "known_error": "In our tests on 61 crystals, our DFT code and VASP agreed within 0.05 eV on a centre and 1 point on a share nine times in ten, but another choice of orbitals often changes a share by 10 to 60% of itself, and typically moves a centre by 0.1 eV, or by 0.3 for an early metal's d and 0.7 for a metal's p."}, "notes": ["Our DFT code projects the states on free atoms' orbitals, made orthogonal by Löwdin's method, and our own script averages over energy, so counts and shares are approximate.", "A shell's centre is the mean energy of the middle 80% of its filled states, over all its element's atoms, and its marks are the means around their 10% and 90% points. Its count includes its share of the bonds, so a formally empty shell has one too.", "Energies are from the valence-band top, and states are counted down to −12 eV, or −17 for Rb 4p, P 3p and S 3p. A shell may have gaps between its marks, so its centre is a mean and needn't be a level. Weight in a distant band can pull a mark far out, and the centre too.", "The shares of the highest filled and the lowest empty state are means over any states that are degenerate with them. Those within 0.3 eV can differ, since a flatter band nearby can outweigh that state.", "These states are calculated without spin–orbit coupling, which would split Au 5d and Rb 4p.", "The remaining notes are on the crystal's structure and ground state.", "The gap in r²SCAN+rVV10 is typically 20 to 30% too narrow, by our tests."], "caution": "Some of these results are doubtful; see the notes after them.", "structure": {"cell": {"a": 6.099, "b": 7.841, "c": 8.41}, "sites": [["Rb", "2a", 0, 0, 0], ["Au", "4j", 0, 0.5, 0.174], ["P", "2c", 0, 0, 0.5], ["S", "8k", 0.1832, 0.1613, 0.3565]], "relaxed_in": "r²SCAN+rVV10", "starting_structure": "a calculated one from the Alexandria database"}, "values": {"filled_shells": {"Rb 4p": {"electrons_per_atom": 6.0, "centre_eV": -10.72, "lower_mark_eV": -10.8, "upper_mark_eV": -10.6}, "Au 5d": {"electrons_per_atom": 9.6, "centre_eV": -3.31, "lower_mark_eV": -5.1, "upper_mark_eV": -1.6}, "P 3p": {"electrons_per_atom": 2.8, "centre_eV": null, "lower_mark_eV": null, "upper_mark_eV": -3.8}, "S 3p": {"electrons_per_atom": 4.6, "centre_eV": -3.48, "lower_mark_eV": -7.0, "upper_mark_eV": -1.1}}, "shares_within_0.3_eV_of_the_valence_band_top_percent": {"S 3p": 39, "Au 5d": 32, "P 3p": 1, "the rest": 28}, "shares_within_0.3_eV_of_the_conduction_band_bottom_percent": {"S 3p": 43, "P 3p": 10, "Au 5d": 4, "the rest": 44}, "shares_of_the_highest_filled_state_percent": {"S 3p": 37, "Au 5d": 31, "the rest": 32}, "shares_of_the_lowest_empty_state_percent": {"S 3p": 43, "P 3p": 14, "Au 5d": 2, "the rest": 40}}, "ground_state": {"method": "r²SCAN+rVV10", "program": "our DFT code", "energy_above_hull_meV_per_atom": 44, "magnetic_order": "none"}, "notes_on_the_results": {"notes": ["Part of P 3p lies far down, among the s bands, which pull its lower mark down to −14.0 eV, and can pull its centre too, which comes out at −8.33 eV, so neither is given as a value.", "The highest energy at which Rb 4p holds most of the states is −10.62 eV, and the next band begins 0.65 eV above that.", "The rest of the states lies in shells that aren't named, such as most elements' outer s, or in no orbital, as between the atoms. At the conduction-band bottom it is so large that the named shells are a poor description. Most metals' empty p shells aren't projected on, so their neighbours' counts and shares take in part of that weight."]}, "run_times": {"this_property": ["Our DFT code, r²SCAN+rVV10 single point with density of states (8 atoms, 5×5×5 k-mesh, 11×11×11 k-mesh for the density of states): 24 s on 16 vCPUs (Intel Xeon)."]}}